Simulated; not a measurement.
{"material": "ZrO2 with Al on 6.25% of the cation sites and H on 3.12% of the anion sites, stress-free", "series": ["ZrO2 with 2 Al on cation sites and 2 X on anion sites, in a cell of 32 formula units, stress-free: the element X changes", "Fluorite oxides with 2 Al on cation sites and 2 H on anion sites, in a cell of 32 formula units, stress-free: the host changes", "ZrO2 with n Al on cation sites and n H on anion sites, in a cell of 32 formula units, stress-free: the number n changes", "ZrO2 with 2 X on cation sites and 2 H on anion sites, in a cell of 32 formula units, stress-free: the element X changes"], "method": "Plane-wave PAW DFT in our DFT code, with static nuclei, in a neutral periodic cell of 32 formula units, Zr30Al2O62H2. Structures were searched with the learned potential PET-MAD, which also proposed the steps, and relaxed on r²SCAN+rVV10's forces at the k-point (¼, ¼, ¼). Values in r²SCAN, PBEsol and LDA are each relaxed again in that functional, on its own lattice, and HSE06's are single points on the r²SCAN+rVV10 structures. Energies, gaps and charges are taken on four k-points that include Γ, after a search for lower electronic states, which also tries spin in the main method, and in the others if the gap is narrow. A gap is between the last filled and the first empty level there, a defect's included. The smooth cutoff is centred at 570 eV, or 510 eV in HSE06. The cell's edges are free and its angles held. The polar phase's long axis is a, its polar and spacer layers alternate along b, and its polar axis is c. Space groups are those of the pure oxides. The starting state was tested for a plateau by relaxing its atoms further, towards 0.001 eV/Å, and then its cell if they moved, and any fall of over 0.5 meV per formula unit was kept. The reversed states and any minimum on a route weren't tested so. The cations are in one fixed quasi-random arrangement. Coordinations are Hoppe's effective ones, with their weighted bond lengths. The dopants' and vacancies' sites aren't searched again in the reversed state, so it can differ in energy. Uniform reversal is a climbing elastic band on which the rows of anions along c are held in step, as is the ions' net shift along a and b. The atoms are otherwise free. A barrier is its top over the starting state. That top wasn't tested for a second unstable direction, so a lower way may lie beside it. The polarisation is half the charge that a reversal moves along c, by Berry phases. Those phases, and the images' and the reversed state's energies, are at (¼, ¼, ¼). The steepest slope is the field along c at which the band's own path would run downhill throughout. Nothing is relaxed in a field, so it only estimates the intrinsic coercive field. Real films switch by nuclei and moving walls, at lower fields. The free path holds no atoms, and its barrier depends on the cell's size. It was searched with PET-MAD, on which its way between the saddles rests. The other methods have only the saddle that is highest in the main one.", "known_errors": ["The checks against measurements give mean differences, for r²SCAN+rVV10 unless another method is named. Our marks were set beforehand. A value's is in brackets, and changes between compositions or stresses have to be within 50% of their size, with 80% going the right way.", "The polarisation by the tetragonal route, against spontaneous ones inferred from Y-doped HfO2 films: 12% off on 3 values (mark 20%). This met our marks.", "That polarisation, against √3 times the remanent one of (111) HfO2 films with Ce, Y or Zr: 2.1 times as large on 5 values (mark 20%); the changes are 46% off; 2 of 2 go the right way. This missed our marks. A remanent value counts only the part of a film that is polar and switches.", "The steepest slope of a uniform reversal's energy against its polarisation, on the route where it's least, against the coercive fields along c of (111) HfO2 films with Ce, Y or Zr: 7.7 times as large on 5 values (mark 50%). This missed our marks. Films switch by nuclei and moving walls.", "Barriers have no measured values. Other dopants weren't checked, nor the effects of vacancies or strain.", "VASP's r²SCAN+rVV10 differs by 4% on 22 barriers (of 74 meV per formula unit on average).", "In undoped crystals, on 24 barriers (of 106 meV per formula unit on average), the differences from the RPA are 5% for r²SCAN+rVV10, 7% for r²SCAN, 5% for PBEsol, 9% for LDA and 12% for HSE06.", "The free path is searched twice, the second time harder, and the lower sound one is kept. ", "Our DFT code warns that the Berry phases' mesh is coarse, but 2×2×4 k-points changed 15 polarisations by 0.3% at most.", "Another quasi-random arrangement of the dopants changed 48 uniform barriers by 11% on average, and 37 meV per formula unit at most."], "starting_state": {"r²SCAN+rVV10": {"a_b_c_A": [5.268, 5.033, 5.044], "volume_per_cation_site_A3": 33.43, "by_element": {"Al": {"coordination": 5.7, "bond_A": 1.942, "bader_charge_e": 2.6}, "Zr": {"coordination": 6.6, "bond_A": 2.134, "bader_charge_e": 2.68}, "O": {"coordination": 3.3, "bond_A": 2.121, "bader_charge_e": -1.36}, "H": {"coordination": 2.9, "bond_A": 2.049, "bader_charge_e": -0.6}}, "mean_anion_shifts_from_fluorite_A": {"tetragonal_along_a": 0.38, "polar_along_c": 0.257, "antipolar_along_c": 0.283}}, "gap_eV": {"r²SCAN+rVV10": 4.17, "HSE06": 5.27}}, "uniform_reversal": {"by the tetragonal structure": {"motion": "The threefold oxygens go back through their fluorite sites, and the same layers end polar.", "barrier_meV_per_formula_unit": {"r²SCAN+rVV10": 45.5, "r²SCAN": 42.0, "PBEsol": 44.5, "HSE06": 40.2}, "polarisation_uC_per_cm2": {"r²SCAN+rVV10": 48.0, "r²SCAN": 45.8, "PBEsol": 49.3, "LDA": 51.9}, "steepest_slope_as_a_field_there_and_back_MV_per_cm": {"r²SCAN+rVV10": [9.1, 5.5], "r²SCAN": [7.9, 4.6], "PBEsol": [8.5, 5.4], "LDA": [11.1, 8.0]}, "reversed_state's_energy_meV_per_formula_unit": {"r²SCAN+rVV10": 35.7, "r²SCAN": 34.3, "PBEsol": 32.8, "LDA": 34.4}, "r²SCAN+rVV10": {"tetragonal_minimum": "yes", "anions'_mean_travel_against_the_cations_A": 0.511, "effective_charge_of_an_anion_over_that_travel_e": -1.96, "images": {"charge_switched_uC_per_cm2": [0.0, 6.6, 13.7, 22.7, 28.2, 35.8, 45.6, 55.8, 65.0, 73.0, 79.8, 88.7, 96.0], "energy_meV_per_formula_unit": [0.0, 5.5, 16.7, 23.1, 21.0, 12.9, 6.3, 14.2, 30.9, 42.4, 45.5, 40.4, 35.7], "largest_force_left_eV_per_A": 0.05}}, "top": {"r²SCAN+rVV10": {"a_b_c_A": [5.265, 5.059, 5.065], "volume_per_cation_site_A3": 33.72, "by_element": {"Al": {"coordination": 4.0, "bond_A": 1.855, "bader_charge_e": 2.59}, "Zr": {"coordination": 6.3, "bond_A": 2.127, "bader_charge_e": 2.68}, "O": {"coordination": 3.1, "bond_A": 2.106, "bader_charge_e": -1.36}, "H": {"coordination": 2.8, "bond_A": 2.103, "bader_charge_e": -0.61}}, "mean_anion_shifts_from_fluorite_A": {"tetragonal_along_a": 0.352, "polar_along_c": -0.166, "antipolar_along_c": -0.148}}, "gap_eV": {"r²SCAN+rVV10": 4.29, "HSE06": 5.41}}}, "with the layers changing roles": {"motion": "The spacer layers turn polar as the polar ones turn into spacers. Halfway is the Pbcn structure, or the tetragonal one where the antipolar shift vanishes.", "barrier_meV_per_formula_unit": {"r²SCAN+rVV10": 40.3, "r²SCAN": 37.0, "PBEsol": 39.0, "LDA": 39.7, "HSE06": 36.2}, "polarisation_uC_per_cm2": {"r²SCAN+rVV10": 45.8, "r²SCAN": 43.3, "PBEsol": 47.2, "LDA": 49.6}, "steepest_slope_as_a_field_there_and_back_MV_per_cm": {"r²SCAN+rVV10": [8.3, 3.4], "r²SCAN": [7.9, 3.1], "PBEsol": [8.2, 4.1], "LDA": [8.5, 6.0]}, "reversed_state's_energy_meV_per_formula_unit": {"r²SCAN+rVV10": 32.6, "r²SCAN": 30.1, "PBEsol": 29.4, "LDA": 31.5}, "antipolar_shift_near_halfway_A": {"r²SCAN+rVV10": 0.04, "r²SCAN": 0.03, "PBEsol": 0.03, "LDA": 0.04}, "r²SCAN+rVV10": {"anions'_mean_travel_against_the_cations_A": 0.491, "effective_charge_of_an_anion_over_that_travel_e": -1.95, "images": {"charge_switched_uC_per_cm2": [0.0, 5.6, 10.4, 15.2, 20.1, 25.5, 32.9, 41.1, 51.7, 59.7, 67.3, 75.2, 79.5, 85.6, 91.6], "energy_meV_per_formula_unit": [0.0, 4.1, 11.9, 19.7, 25.1, 26.6, 23.6, 18.6, 18.1, 26.9, 35.9, 40.2, 39.1, 35.0, 32.6], "largest_force_left_eV_per_A": 0.08}}, "top": {"r²SCAN+rVV10": {"a_b_c_A": [5.257, 5.056, 5.068], "volume_per_cation_site_A3": 33.68, "by_element": {"Al": {"coordination": 5.1, "bond_A": 1.922, "bader_charge_e": 2.6}, "Zr": {"coordination": 6.3, "bond_A": 2.126, "bader_charge_e": 2.68}, "O": {"coordination": 3.1, "bond_A": 2.111, "bader_charge_e": -1.36}, "H": {"coordination": 2.5, "bond_A": 2.083, "bader_charge_e": -0.62}}, "mean_anion_shifts_from_fluorite_A": {"tetragonal_along_a": 0.344, "polar_along_c": -0.141, "antipolar_along_c": 0.146}}, "gap_eV": {"r²SCAN+rVV10": 4.35, "HSE06": 5.46}}}, "across the cation planes": {"motion": "The threefold oxygens go on through a plane of cations, by the Pbcm structure. That moves charge the opposite way to the other two routes.", "barrier_meV_per_formula_unit": {"r²SCAN+rVV10": 135.3, "r²SCAN": 149.4, "PBEsol": 133.9, "LDA": 125.4, "HSE06": 167.0}, "polarisation_uC_per_cm2": {"r²SCAN+rVV10": 73.4, "r²SCAN": 75.5, "PBEsol": 72.7, "LDA": 71.7}, "steepest_slope_as_a_field_there_and_back_MV_per_cm": {"r²SCAN+rVV10": [13.8, 14.0], "r²SCAN": [14.9, 15.5], "PBEsol": [14.1, 13.3], "LDA": [13.9, 12.9]}, "reversed_state's_energy_meV_per_formula_unit": {"r²SCAN+rVV10": 35.5, "r²SCAN": 31.4, "PBEsol": 33.4, "LDA": 36.7}, "r²SCAN+rVV10": {"anions'_mean_travel_against_the_cations_A": 0.756, "effective_charge_of_an_anion_over_that_travel_e": -2.03, "images": {"charge_switched_uC_per_cm2": [0.0, 9.2, 20.4, 35.2, 53.5, 74.7, 94.5, 112.8, 127.3, 138.3, 146.9], "energy_meV_per_formula_unit": [0.0, 8.6, 35.4, 77.8, 119.1, 135.2, 124.2, 100.7, 71.4, 42.7, 35.5], "largest_force_left_eV_per_A": 0.05}}, "top": {"r²SCAN+rVV10": {"a_b_c_A": [5.282, 4.989, 4.935], "volume_per_cation_site_A3": 32.51, "by_element": {"Al": {"coordination": 4.9, "bond_A": 1.902, "bader_charge_e": 2.59}, "Zr": {"coordination": 6.3, "bond_A": 2.13, "bader_charge_e": 2.67}, "O": {"coordination": 3.1, "bond_A": 2.102, "bader_charge_e": -1.35}, "H": {"coordination": 3.2, "bond_A": 2.127, "bader_charge_e": -0.59}}, "mean_anion_shifts_from_fluorite_A": {"tetragonal_along_a": 0.389, "polar_along_c": 0.626, "antipolar_along_c": 0.637}}, "gap_eV": {"r²SCAN+rVV10": 4.38, "HSE06": 5.46}}}}, "easiest_uniform_route": {"r²SCAN+rVV10": "with the layers changing roles", "r²SCAN": "with the layers changing roles", "PBEsol": "with the layers changing roles", "LDA": "with the layers changing roles", "HSE06": "with the layers changing roles"}, "lowest_free_path_found": {"search": "PET-MAD relaxed 14 paths, towards 3 reversed states. The one that was kept, by its r²SCAN+rVV10 top, began as the route with the layers changing roles, taken as a moving front. It has 2 high summits in PET-MAD, of which r²SCAN+rVV10 refined 1.", "barrier_meV_per_formula_unit": {"r²SCAN+rVV10": 36.5, "r²SCAN": 33.2, "PBEsol": 35.2, "LDA": 36.0, "HSE06": 31.2}, "r²SCAN+rVV10": {"barrier_eV_per_cell": 1.17, "barrier_over_the_lowest_uniform_one": 0.91, "rows_of_oxygen_at_the_top": {"under a fifth of the way": 0, "on their way": 4, "over four fifths of the way": 12}}, "top": {"r²SCAN+rVV10": {"a_b_c_A": [5.26, 5.054, 5.075], "volume_per_cation_site_A3": 33.73, "by_element": {"Al": {"coordination": 4.9, "bond_A": 1.895, "bader_charge_e": 2.59}, "Zr": {"coordination": 6.4, "bond_A": 2.13, "bader_charge_e": 2.68}, "O": {"coordination": 3.2, "bond_A": 2.112, "bader_charge_e": -1.36}, "H": {"coordination": 2.6, "bond_A": 2.122, "bader_charge_e": -0.63}}, "mean_anion_shifts_from_fluorite_A": {"tetragonal_along_a": 0.354, "polar_along_c": -0.172, "antipolar_along_c": 0.175}}, "gap_eV": {"r²SCAN+rVV10": 4.23, "HSE06": 5.34}}}, "changes": {"from": "ZrO2, stress-free", "the barrier to uniform reversal by the tetragonal structure, in meV per formula unit": {"r²SCAN+rVV10": 3.3, "r²SCAN": 1.2, "PBEsol": 3.0, "HSE06": -0.9, "methods_agree_on_the_sign": "too close to tell"}, "the barrier to uniform reversal with the layers changing roles, in meV per formula unit": "Not compared, as the two cases' bands pass by different structures halfway.", "the barrier to uniform reversal across the cation planes, in meV per formula unit": {"r²SCAN+rVV10": 6.2, "r²SCAN": 7.0, "PBEsol": -0.9, "LDA": -5.3, "HSE06": 3.2, "methods_agree_on_the_sign": "no"}, "the barrier on the lowest free path found, in meV per formula unit": {"r²SCAN+rVV10": -5.7, "r²SCAN": -7.6, "PBEsol": -6.4, "LDA": -2.3, "HSE06": -9.7, "methods_agree_on_the_sign": "yes", "note": "The two paths lead to different reversed states, by different routes, which the methods can rank differently. The two paths differ in kind, as only one has its rows in step at its top."}, "the polarisation that reverses by the tetragonal structure, in μC/cm²": {"r²SCAN+rVV10": -5.7, "r²SCAN": -5.9, "PBEsol": -5.2, "LDA": -4.5, "methods_agree_on_the_sign": "yes"}, "the polarisation that reverses across the cation planes, in μC/cm²": {"r²SCAN+rVV10": 6.9, "r²SCAN": 7.7, "PBEsol": 6.5, "LDA": 5.6, "methods_agree_on_the_sign": "yes"}}, "r²SCAN+rVV10_structure_at_the_top_with_the_layers_changing_roles": {"cell_A": [[10.514, 0.0, 0.0], [0.0, 10.113, 0.0], [0.0, 0.0, 10.136]], "fractional_positions": {"Al": "0.0203 0.0066 0.0143; 0.2254 0.5120 0.2720", "Zr": "0.0117 0.9970 0.5277; 0.9905 0.2411 0.2568; 0.9995 0.2601 0.7714; 0.0104 0.4973 0.0238; 0.0142 0.5010 0.5156; 0.9894 0.7610 0.2702; 0.9885 0.7682 0.7847; 0.2340 0.0005 0.2693; 0.2414 0.0029 0.7711; 0.2601 0.2696 0.0376; 0.2607 0.2642 0.5179; 0.2438 0.4994 0.7750; 0.2452 0.7599 0.0206; 0.2589 0.7487 0.5145; 0.5032 0.9954 0.0295; 0.5075 0.9893 0.5329; 0.4935 0.2494 0.2832; 0.4869 0.2534 0.7802; 0.5092 0.4921 0.0324; 0.5158 0.4899 0.5319; 0.4902 0.7474 0.2840; 0.4878 0.7537 0.7801; 0.7359 0.9873 0.2829; 0.7388 0.9919 0.7798; 0.7534 0.2474 0.0307; 0.7671 0.2515 0.5288; 0.7467 0.4919 0.2794; 0.7434 0.4922 0.7805; 0.7529 0.7519 0.0297; 0.7674 0.7501 0.5323", "O": "0.1577 0.1180 0.1214; 0.0827 0.1127 0.3743; 0.1658 0.1121 0.6201; 0.0689 0.1056 0.8706; 0.1032 0.3699 0.1469; 0.1669 0.3869 0.3925; 0.1096 0.3663 0.6435; 0.1459 0.3693 0.8970; 0.1714 0.6120 0.1287; 0.0884 0.6164 0.3685; 0.1748 0.6038 0.6188; 0.0874 0.6169 0.8771; 0.0858 0.8818 0.1383; 0.1434 0.8689 0.3944; 0.1063 0.8654 0.6479; 0.1407 0.8737 0.8968; 0.4110 0.1484 0.1233; 0.3306 0.1389 0.3707; 0.4157 0.1367 0.6299; 0.3271 0.1482 0.8771; 0.3502 0.4112 0.1619; 0.4136 0.3654 0.4174; 0.3597 0.3845 0.6559; 0.3947 0.3852 0.9060; 0.3315 0.6323 0.3562; 0.4210 0.6418 0.6221; 0.3369 0.6409 0.8836; 0.3455 0.8778 0.1499; 0.3948 0.8778 0.4017; 0.3541 0.8804 0.6486; 0.3906 0.8882 0.8987; 0.6626 0.1004 0.1265; 0.5787 0.0965 0.3746; 0.6702 0.1008 0.6216; 0.5876 0.1089 0.8781; 0.6042 0.3580 0.1504; 0.6557 0.3590 0.4007; 0.6115 0.3582 0.6555; 0.6434 0.3655 0.9053; 0.6604 0.6038 0.1278; 0.5835 0.5961 0.3717; 0.6740 0.6010 0.6241; 0.5834 0.6060 0.8766; 0.5920 0.8608 0.1502; 0.6423 0.8523 0.4040; 0.6091 0.8621 0.6565; 0.6403 0.8645 0.9028; 0.9147 0.1276 0.1017; 0.8330 0.1379 0.3700; 0.9147 0.1388 0.6326; 0.8519 0.3735 0.1494; 0.9075 0.3757 0.3952; 0.8604 0.3876 0.6488; 0.8940 0.3790 0.9004; 0.9124 0.6330 0.1259; 0.8391 0.6343 0.3805; 0.9280 0.6486 0.6242; 0.8347 0.6486 0.8721; 0.8362 0.8635 0.1659; 0.8939 0.8831 0.4055; 0.8572 0.8848 0.6569; 0.8941 0.9066 0.9127", "H": "0.4263 0.6529 0.1170; 0.8194 0.1543 0.8653"}}, "run_times": ["tighter r²SCAN+rVV10 relaxations of the phases in our DFT code, 12 runs (96 atoms): 46 to 84 s each on 8 vCPUs (AMD EPYC 9755).", "one route's r²SCAN+rVV10 relaxations and elastic bands in our DFT code, with starts and steps from PET-MAD, 3 runs (96 atoms): 793 to 1,288 s each on 8 vCPUs (AMD EPYC 9755).", "a search for paths with PET-MAD, and its r²SCAN+rVV10 saddles in our DFT code, 2 runs (96 atoms): 886 to 1,743 s each on 16 vCPUs (AMD EPYC 9755).", "r²SCAN+rVV10 single points in our DFT code, with a search for lower electronic states and Bader charges (96 atoms): 1,607 s on 8 vCPUs (AMD EPYC 9755).", "the phases, bands and saddle relaxed again in r²SCAN, in our DFT code, with steps from PET-MAD (96 atoms): 2,177 s on 8 vCPUs (AMD EPYC 9755).", "tighter r²SCAN relaxations of the phases in our DFT code (96 atoms): 261 s on 8 vCPUs (AMD EPYC 9755).", "r²SCAN single points in our DFT code, with a search for lower electronic states (96 atoms): 797 s on 8 vCPUs (AMD EPYC 9755).", "the phases, bands and saddle relaxed again in PBEsol, in our DFT code, with steps from PET-MAD (96 atoms): 1,033 s on 8 vCPUs (AMD EPYC 9755).", "tighter PBEsol relaxations of the phases in our DFT code (96 atoms): 223 s on 8 vCPUs (AMD EPYC 9755).", "PBEsol single points in our DFT code, with a search for lower electronic states (96 atoms): 144 s on 8 vCPUs (AMD EPYC 9755).", "the phases, bands and saddle relaxed again in LDA, in our DFT code, with steps from PET-MAD (96 atoms): 1,170 s on 8 vCPUs (AMD EPYC 9755).", "tighter LDA relaxations of the phases in our DFT code (96 atoms): 144 s on 8 vCPUs (AMD EPYC 9755).", "LDA single points in our DFT code, with a search for lower electronic states (96 atoms): 165 s on 8 vCPUs (AMD EPYC 9755).", "HSE06 single points in our DFT code, with a search for lower electronic states, 2 runs (96 atoms): 12 to 55 s each on one H100.", "r²SCAN+rVV10 single points in our DFT code, with a search for lower electronic states and Berry phases (96 atoms): 1,799 s on 8 vCPUs (AMD EPYC 9755).", "r²SCAN single points in our DFT code, with a search for lower electronic states and Berry phases (96 atoms): 2,323 s on 8 vCPUs (AMD EPYC 9755).", "PBEsol single points in our DFT code, with a search for lower electronic states and Berry phases (96 atoms): 472 s on 8 vCPUs (AMD EPYC 9755).", "LDA single points in our DFT code, with a search for lower electronic states and Berry phases (96 atoms): 430 s on 8 vCPUs (AMD EPYC 9755).", "r²SCAN+rVV10 single points in our DFT code, with a search for lower electronic states, 2 runs (96 atoms): 202 to 215 s each on 8 vCPUs (AMD EPYC 9755, Intel Xeon 6975P-C)."]}